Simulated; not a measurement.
{"formula": "YInGa2", "space_group": "P4/mmm", "property": "orbital make-up of the electronic states", "method": {"name": "r²SCAN, with Löwdin's projections of the states", "program": "our DFT code", "known_error": "In our tests on 61 crystals, our DFT code and VASP agreed within 0.05 eV on a centre and 1 point on a share nine times in ten, but another choice of orbitals often changes a share by 10 to 60% of itself, and typically moves a centre by 0.1 eV, or by 0.3 for an early metal's d and 0.7 for a metal's p."}, "notes": ["Our DFT code projects the states on free atoms' orbitals, made orthogonal by Löwdin's method, and our own script averages over energy, so counts and shares are approximate.", "A shell's centre is the mean energy of the middle 80% of its filled states, over all its element's atoms, and its marks are the means around their 10% and 90% points. Its count includes its share of the bonds, so a formally empty shell has one too.", "Energies are from the Fermi level, and states are counted down to −17 eV. A shell may have gaps between its marks, so its centre is a mean and needn't be a level. Weight in a distant band can pull a mark far out, and the centre too.", "Densities of states are of both spins, and are converged to about 5%, except beside narrow peaks and in dips. Those at the Fermi level are averaged over about 0.1 eV, so beside a steep edge they take in its tail.", "The rest of the states lies in shells that aren't named, such as most elements' outer s, or in no orbital, as between the atoms. Most metals' empty p shells aren't projected on, so their neighbours' counts and shares take in part of that weight.", "The d shell of Y is wide enough to take in part of the neighbours' states, so its weight in the filled states and at the Fermi level can be too high.", "These states are calculated without spin–orbit coupling, which would split In 5p."], "structure": {"cell": {"a": 4.453, "c": 4.233}, "sites": [["Y", "1a", 0, 0, 0], ["In", "1c", 0.5, 0.5, 0], ["Ga", "2e", 0, 0.5, 0.5]], "relaxed_in": "r²SCAN", "starting_structure": "a calculated one from the Alexandria database"}, "values": {"filled_shells": {"Y 4d": {"electrons_per_atom": 2.4, "centre_eV": -2.49, "lower_mark_eV": -6.4, "upper_mark_eV": -0.5}, "In 5s": {"electrons_per_atom": 1.0, "centre_eV": -5.67, "lower_mark_eV": -9.0, "upper_mark_eV": -2.1}, "In 5p": {"electrons_per_atom": 1.9, "centre_eV": -3.51, "lower_mark_eV": -8.0, "upper_mark_eV": -0.7}, "Ga 4s": {"electrons_per_atom": 1.2, "centre_eV": -5.98, "lower_mark_eV": -8.9, "upper_mark_eV": -2.1}, "Ga 4p": {"electrons_per_atom": 2.0, "centre_eV": -3.01, "lower_mark_eV": -7.5, "upper_mark_eV": -0.7}}, "states_at_the_fermi_level_per_eV_per_atom": 0.37, "mean_states_per_eV_per_atom_in_ranges_from_the_fermi_level": {"−1.5 to 0 eV": 0.44, "−0.3 to 0 eV": 0.42, "0 to 0.3 eV": 0.38, "0 to 1.5 eV": 0.37}, "shares_at_the_fermi_level_percent": {"Ga 4p": 34, "Y 4d": 30, "In 5p": 14, "Ga 4s": 13, "In 5s": 5, "the rest": 3}, "states_at_the_fermi_level_per_eV_per_atom_of_its_element": {"Y 4d": 0.44, "In 5s": 0.071, "In 5p": 0.21, "Ga 4s": 0.097, "Ga 4p": 0.25}}, "ground_state": {"method": "r²SCAN", "program": "our DFT code", "energy_above_hull_meV_per_atom": 69, "magnetic_order": "none"}, "notes_on_the_results": {"notes": ["Within 1.5 eV of the Fermi level the density of states, per eV and atom and averaged over about 0.1 eV, is highest (0.64) at −1.35 eV. It stays above half of that from −2.73 to +0.93 eV, which reaches beyond those 1.5 eV. Within 1.5 eV of the Fermi level it is lowest (0.30) at +1.00 eV."]}, "run_times": {"this_property": ["Our DFT code, r²SCAN single point with density of states (4 atoms, 576 k-points, 3,600-point k-mesh for the density of states): 23 s on 4 vCPUs (AMD EPYC)."]}}